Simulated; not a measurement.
{"formula": "Ag2Ti4O9", "space_group": "C2/m", "property": "point defect", "of": {"defect": "Ag on Ti's site", "site": ["Ti", "4i", 0.3017, 0, 0.6086]}, "method": {"name": "HSE06 supercell at one k-point, with the atoms held where r²SCAN left them after a search in PBEsol, and corrected for its size", "program": "VASP 6.6.1, with our DFT code for the band gap and the permittivities, and pydefect 0.10.1 for the correction", "known_error": "This sort of defect wasn't checked systematically, but donors' levels deeper than 0.1 eV were 0.3 eV from measured ones on average, and anion vacancies' 0.5 eV; it binds localised holes less deeply than our study in r²SCAN, by up to 2 eV in the widest gaps."}, "notes": ["Where Ag has a partly filled d or f shell, its levels are less sure, since its structures and spins are r²SCAN's, and a hybrid too can misplace such a shell.", "Only the nearest neighbours are listed, so longer bonds may be left out.", "In such a compound of Ti, HSE06's gap may be too wide as well as too narrow, and the levels' depths err with it.", "The remaining notes are on the crystal's structure and ground state.", "r²SCAN puts Cu's and Ag's filled d levels too high, so such a compound's gap is typically 0.8 to 1.5 eV too narrow, and can close."], "caution": "Some of these results are doubtful; see the notes after them.", "structure": {"cell": {"a": 17.57, "b": 3.721, "c": 12.132, "beta": 110.14}, "sites": [["Ag", "4i", 0.0187, 0, 0.3801], ["Ag", "4i", 0.0597, 0, 0.1585], ["Ti", "4i", 0.2564, 0, 0.8363], ["Ti", "4i", 0.3017, 0, 0.6086], ["Ti", "4i", 0.3454, 0, 0.3821], ["Ti", "4i", 0.3853, 0, 0.1445], ["O", "4i", 0.1439, 0, 0.8436], ["O", "4i", 0.1873, 0, 0.6332], ["O", "4i", 0.229, 0, 0.4209], ["O", "4i", 0.2709, 0, 0.2057], ["O", "4i", 0.3188, 0, 0.9817], ["O", "4i", 0.3437, 0, 0.7665], ["O", "4i", 0.3881, 0, 0.5509], ["O", "4i", 0.4306, 0, 0.3354], ["O", "4i", 0.4813, 0, 0.1366]], "relaxed_in": "r²SCAN", "starting_structure": "a calculated one from the Materials Cloud three-dimensional crystals database, as copied in the data set Massive Atomic Diversity"}, "values": {"host_band_gap_eV": 3.17, "stable_charges": null, "transition_levels": [{"charges": "0/-1", "above_valence_band_eV": null, "below_conduction_band_eV": null}, {"charges": "-1/-2", "above_valence_band_eV": null, "below_conduction_band_eV": null}, {"charges": "-2/-3", "above_valence_band_eV": 0.83, "below_conduction_band_eV": 2.34}]}, "ground_state": {"method": "r²SCAN", "program": "our DFT code", "energy_above_hull_meV_per_atom": 20, "magnetic_order": "none"}, "notes_on_the_results": {"notes": ["Charges from −1 to −3 were calculated, in a supercell of 90 atoms whose images lie 10.4 Å apart. There, at one mean-value k-point, away from Γ, VASP relaxed nine defect structures with PBEsol, and then, with r²SCAN, the best at each charge that the defect held. A relaxation stops, often at its first step in the second functional, once it is predicted to gain under 4 meV more in the first or 8 meV in the second, and that gain is counted. One that runs out of steps may have up to 50 meV left. The size correction (after Kumagai and Oba) uses a static permittivity of 14 to 24 by axis. Of three sites it is on the one that is lowest at a charge of −3, by 0.06 and 1.79 eV in PBEsol. Its other charges were started only there, and on another site its levels may differ. Of the four sites that Ti has, only three were calculated.", "VASP then ran HSE06 on three of the defect's structures and on the perfect cell, with the atoms held. Those are the states that were stable in r²SCAN or might become so, and the hybrid hasn't tested any other charge. The valence-band top is the perfect cell's highest level, moved by r²SCAN's step from its k-point to the true top, and the gap of 3.2 eV is HSE06's by our DFT code.", "As the Fermi level rises through the gap, the defect's charge seems to go from 0 to −1, then −2, then −3. (0/−1) isn't settled: at a charge of 0, a further hole may well be held like the one before it, but this method can't show by how much. (−1/−2) isn't settled: at a charge of −1, a further hole may well be held like the one before it, but this method can't show by how much. (−2/−3) lies 0.83 eV above the valence-band top and 2.34 eV below the conduction-band bottom. It isn't known whether the defect can turn positive.", "Counting from the valence-band top, the study from r²SCAN's energies, in the same gap, has (0/−1) not settled; (−1/−2) not settled; (−2/−3) at 1.13 eV. That study's energy at a charge of −2 isn't plain r²SCAN's, whose self-interaction tends to spread a carrier. The trapped hole's energy is taken from its orbital, as calculated in the same structure without that carrier. Not all of that study's levels are settled.", "At a charge of −3, it has 2 O at 2.06 Å, where Ti had 6 O at 1.80 to 2.19 Å, and lies 1.1 Å off the site. At a charge of −2, with one unpaired electron and 46% of the atoms' spin on one Ag, it has 4 O at 2.08 to 2.52 Å, where Ti had 6 O at 1.80 to 2.19 Å, and lies 1.0 Å off the site.", "With self-interaction taken out, the study in r²SCAN traps a hole 1.13 eV from the valence-band top, at a charge of −2. Methods can differ by half an eV or more on such a carrier, even on one structure."]}, "run_times": {"this_property": ["Our DFT code, r²SCAN single point (30 atoms, 36 k-points): 19 s on 4 vCPUs (Intel Xeon).", "Our DFT code, HSE06 single point with band energies (30 atoms, 36 k-points, bands at 2 k-points): 6.9 min on 16 vCPUs (Intel Xeon).", "Our DFT code, r²SCAN single point with band energies (30 atoms, 60 k-points, bands at 4 k-points): 11 s on 16 vCPUs (Intel Xeon).", "Our DFT code, r²SCAN DFPT Γ-point phonons, permittivity and Born charges with their ground state (30 atoms, 60 k-points, 80-point k-mesh for the field's response in a reduced basis): 2.3 h on 16 vCPUs (AMD EPYC).", "pydefect, finite-size charge corrections, 20 runs: 2 to 5 s each on 4 vCPUs, summing to 52 s.", "Its runs, timed or not, include those on the perfect crystal, and the semilocal search for the defect's structures."]}}